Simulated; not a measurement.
{"formula": "CuReF6", "space_group": "P-1", "property": "refractive index and optical absorption", "method": {"name": "r²SCAN by independent particles, moved to HSE06's gap, without excitons, local fields, phonons or spin–orbit coupling", "program": "dft", "known_error": "We have no test on magnets, and in our tests on 54 other crystals with direct gaps over 1.2 eV, it missed the refractive index measured below the gap by 3% on average."}, "notes": ["Spin–orbit coupling, which is left out, may change the gap and this spectrum.", "The onsets share the error of HSE06's gap. In our tests on 44 magnetic insulators of 3d metals, HSE06 missed the measured gap, mostly an edge of absorption, by 0.7 eV on average, and was usually too wide.", "The remaining notes are on the crystal's structure and ground state.", "The magnetic orders were compared without spin–orbit coupling, which is strong on Re, and can change which is lowest.", "r²SCAN can choose the wrong magnetic order, or give one to a crystal that really has none."], "caution": "Some of these results are doubtful; see the notes after them.", "values": {"refractive_index_at_long_wavelengths": 2.07, "electronic_permittivity": 4.3, "refractive_index_at_589_nm": 3.07, "refractive_index_at_589_nm_by_polarisation": {"perpendicular to the ac plane": 1.69, "at 38° from a": 3.14, "at 39° from c": 3.94}, "birefringence_at_long_wavelengths": 0.72, "birefringence_at_589_nm": 2.257, "abbe_number": null, "onset_of_direct_absorption_at_1_per_μm_eV": 2.21, "onset_above_band_gap_eV": 0.03, "onset_of_direct_absorption_at_10_per_μm_eV": 2.28, "direct_absorption_at_589_nm_per_μm": 0, "efficiency_of_an_ideal_solar_cell_0.5_μm_thick_by_direct_absorption_percent": 17.1}, "structure": {"cell": {"a": 4.949, "b": 5.03, "c": 5.38, "alpha": 63.91, "beta": 89.75, "gamma": 61.32}, "sites": [["Cu", "1a", 0, 0, 0], ["Re", "1f", 0.5, 0, 0.5], ["F", "2i", 0.1162, 0.1386, 0.2507], ["F", "2i", 0.248, 0.1469, 0.745], ["F", "2i", 0.4174, 0.4652, 0.2662]], "relaxed_in": "r²SCAN", "starting_structure": "a calculated one from the Alexandria database"}, "ground_state": {"method": "r²SCAN", "program": "dft", "energy_above_hull_meV_per_atom": 0, "magnetic_order": "antiferromagnetic"}, "notes_on_the_results": {"notes": ["Every transition is moved up by 1.82 eV, which makes the least direct gap 2.21 eV, as in HSE06. The band gap in HSE06 is 2.18 eV, and without phonons nothing is absorbed between the two.", "The transition across r²SCAN's least direct gap is weak: its Kane energy 2|p|²/m is 0.07 eV, as a mean over polarisations. No transition at that point up to 3.0 eV higher has a mean Kane energy of 1 eV. But absorption is strong just above that gap, so the transition across the least direct gap doesn't describe the edge.", "Some polarisation reaches 1 per μm at 2.21 eV, and at 2.41 eV all of them do, a spread of 0.20 eV. The first polarisation lies at 13° from a and the last perpendicular to the ac plane, 90° apart.", "Up to 9 eV, the mean ε₂, smoothed by 0.1 eV, has peaks of 16 at 2.4 eV, 0.51 at 5.0 eV and 1.3 at 6.4 eV.", "The mean index doesn't rise from 656 nm to 486, where it is 2.61 and 1.76, so it has no Abbe number.", "Sunlight (AM1.5G) offers 10.9 mA/cm² above the band gap of 2.18 eV, of which a film 500 nm thick on a mirror, with no reflection at its front, absorbs 9.9. With only the radiative loss of a perfect absorber with that gap, a film's efficiency would be 17.1%. That is as uncertain as the absorption near the edge.", "The shift exceeds the gap that it corrects, so the strength of the absorption near the edge is uncertain. Where that absorption is strong, the index is uncertain too, even at long wavelengths. In a magnet one shift for all transitions is crude, and those within an ion's own shell, which colour many such crystals, are missing. If p, d or f levels of Re form a band edge, spin–orbit coupling mixes them, which can brighten a weak or forbidden transition, though not one that parity forbids, and can shrink the spread between polarisations.", "The remaining notes are on the crystal's structure and ground state.", "The crystal's relaxation began in space group R-3 with 8 atoms in the primitive cell, and didn't keep that symmetry.", "Without a U, the gap in r²SCAN of a compound with moments on an open d shell can be several times too narrow."]}, "run_times": {"this_property": ["HSE06 single point with band energies (16 atoms, 40 k-points, bands at 7 k-points, spin-polarised): 87 s on 16 vCPUs (Intel Xeon).", "r²SCAN single point with independent-particle optics (16 atoms, 192 k-points, 132 bands, k·p interpolation between the k-points, spin-polarised): 91 s on 16 vCPUs (Intel Xeon).", "r²SCAN single point with independent-particle optics (16 atoms, 192 k-points, 1 k-point for the optics, 29 empty bands, spin-polarised): 47 s on 16 vCPUs (Intel Xeon).", "Together these used 60 vCPU-minutes."]}}